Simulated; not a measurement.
{"formula": "TaPt3", "space_group": "Pmmn", "property": "plasma frequency and Fermi velocity", "method": {"name": "r²SCAN", "program": "The DFT code and BoltzTraP2 26.3.1", "known_error": "In our tests on 28 metals, its plasma frequencies missed the measured ones by 13% in the median and were mostly too high, most of all in the magnets Fe and FeSn, at 1.7 and 2.6 times the measured."}, "notes": ["BoltzTraP2 interpolated the bands from 686 irreducible k-points. The sums over the Fermi surface are at 300 K, without spin–orbit coupling. The plasma frequency is Drude's, unscreened. All electrons are taken to have one mean free path λ, which isn't calculated. Correlations that make electrons heavier are left out."], "structure": {"origin_choice": 2, "cell": {"a": 4.583, "b": 5.56, "c": 4.895}, "sites": [["Ta", "2a", 0.25, 0.25, 0.1596], ["Pt", "2b", 0.25, 0.75, 0.158], ["Pt", "4e", 0.25, -0.0001, 0.6657]], "relaxed_in": "r²SCAN", "starting_structure": "a measured one from the Crystallography Open Database"}, "values": {"plasma_frequency_eV": 3.79, "rms_fermi_velocity_1e5_m_per_s": 4.18, "resistivity_times_mean_free_path_1e-16_ohm_m2": 16.0, "lowest_plasma_frequency_eV": 2.73, "highest_plasma_frequency_eV": 4.32, "resistivity_times_mean_free_path_along_best_axis_1e-16_ohm_m2": 12.8, "resistivity_times_mean_free_path_along_worst_axis_1e-16_ohm_m2": 29.5}, "ground_state": {"method": "r²SCAN", "program": "dft", "energy_above_hull_meV_per_atom": 0, "magnetic_order": "none"}, "notes_on_the_results": {"notes": ["The plasma frequency is 4.32 eV along a, 4.13 along b and 2.73 along c, with a root mean square of 3.79.", "The resistivity times λ is 12.8 × 10⁻¹⁶ Ω m² along b, 13.3 along a and 29.5 along c, with a harmonic mean of 16.0."]}, "run_times": {"this_property": ["r²SCAN single point with band energies (8 atoms, 360 k-points, bands at 108 k-points): 25 s on 4 vCPUs (Intel Xeon).", "r²SCAN single point with band energies, 4 runs (8 atoms, 360 k-points): from 10 s (bands at 275 k-points) to 23 s (bands at 686 k-points) on 16 vCPUs, summing to 63 s.", "BoltzTraP2, band interpolation and Boltzmann transport, 3 runs (8 atoms, 6 bands): from 4 s (108 irreducible k-points) to 8 s (686 irreducible k-points) on 4 vCPUs (AMD EPYC), summing to 17 s.", "Together these used 20 vCPU-minutes."]}}